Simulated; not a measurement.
{"material": "AlN with Mg on 12.5% of the cation sites and Sn on 12.5% of the cation sites, stress-free", "wanted": "its permittivity, stiffness and piezoelectric constants", "series": ["AlN with 6 Mg on cation sites and 6 X on cation sites, in a cell of 48 formula units, stress-free: the element X changes", "AlN with 6 X on cation sites and 6 Sn on cation sites, in a cell of 48 formula units, stress-free: the element X changes", "AlN with n Mg on cation sites and n Sn on cation sites, in a cell of 48 formula units, stress-free: the number n changes"], "method": "Plane-wave PAW DFT in our DFT code, at 0 K, in a neutral periodic cell of 48 formula units, Al36Mg6Sn6N48, with a smooth cutoff centred at 570 eV (510 in HSE06). Structures were searched with the learned potential PET-MAD, and relaxed on the forces of r²SCAN+rVV10. The cations are in one fixed quasi-random arrangement. The cell's a and c are relaxed, and it keeps its hexagonal shape. Values in r²SCAN, PBEsol, LDA and HSE06 are each relaxed again in that functional, on its own lattice. Gaps are between the last filled and the first empty level on four k-points that include Γ, after a search for lower electronic states. Optical permittivities and Born charges are by perturbation theory, on k-points that our DFT code refines. The ions' harmonic response, the stiffness and the Berry phases are by finite differences on the k-point (¼, ¼, ¼), and in HSE06 on those four points.", "definitions": "Permittivities are relative and at fixed strain, stiffnesses are at fixed field, and piezoelectric constants are the proper ones. All are those of one domain, with no part from moving walls, hopping defects or a change of phase. Axis 3 is c, from a cation to the anion that it bonds along c, and the tensors are averaged about it. d33f = e33/C33 and e31f = e31 − e33·C13/C33 are a clamped film's, kt² = e33²/(e33² + ε₀·ε33·C33), and the sound speed is the longitudinal one at open circuit. The effective polar frequency is that at which one vibration with all the Born charges' strength would give the ions' part of the permittivity. The shifts are means along axis 3, for a field or a strain along it, and linearity is tested only there. Coordinations are Hoppe's effective ones.", "known_errors": ["Mean errors of r²SCAN+rVV10 against measurements at room temperature, with marks that were set beforehand: undoped wurtzites' stiffness, 5% on 15 values (mark 10%); undoped wurtzites' piezoelectric constants, 17% on 6 values (mark 20%); undoped wurtzites' static permittivity, 8% on 5 values (mark 15%); AlScN's stiffness, 5% on 14 values (mark 10%) and 8% on 6 changes with doping (mark 50%); AlScN's piezoelectric constants e, 10% on 11 values (mark 20%) and 22% on 2 changes with doping (mark 50%); AlScN's piezoelectric constants d, 13% on 7 values (mark 30%); d33 in wurtzite alloys other than AlScN, 57% on 4 values (mark 30%), which misses; their gain in d33, 37% on 6 changes with doping (mark 50%); AlN alloys' coupling, 36% on 7 values (mark 30%) and 65% on 2 changes with doping (mark 50%), which misses; AlN alloys' sound speed, 6% on 5 values (mark 7%) and 20% on 3 changes with doping (mark 50%); AlN alloys' static permittivity, 19% on 8 values (mark 20%); wurtzites' optical permittivity, 12% on 11 values (mark 10%) and 37% on 5 changes with doping (mark 50%), which misses.", "For AlN and its alloys alone, the sizes were off by these amounts: static permittivity −35 to +15% (9 values); constants e −13 to +24% (14 values); constants d −22 to +28% (9 values); coupling −4 to +94% (7 values); stiffness −16 to +14% (19 values); optical permittivity −6 to −3% (3 values).", "Most alloys' measured values are films' or resonators', and laboratories differ by up to about half, so that error may not all be the method's. Strained films, GaN's piezoelectric constants and hosts other than AlN, GaN and ZnO weren't checked against measurements.", "Against denser k-meshes, in three alloys, the semilocal permittivities, stiffnesses and e33 moved by 0.2% at most, and the shears' e by under 2%.", "In 8 polar cells VASP, along our DFT code's patterns of shifts, differed on average by 12.6% in the ions' part of ε33, 1.2% in e33 and 0.3% in C33.", "In 12 nitride alloys, the standard deviation between two or three quasi-random arrangements was 0 to 8% in e33, 1 to 12% in d33f and 0 to 5% in ε33."], "phases": {"wurtzite": {"static_permittivity_33": {"r²SCAN+rVV10": 10.16, "r²SCAN": 10.18, "PBEsol": 10.93, "LDA": 10.62, "HSE06": 10.02}, "static_permittivity_11": {"r²SCAN+rVV10": 8.47, "r²SCAN": 8.5, "PBEsol": 9.08, "LDA": 8.84, "HSE06": 8.37}, "optical_permittivity_33": {"r²SCAN+rVV10": 4.83, "r²SCAN": 4.81, "PBEsol": 5.33, "LDA": 5.2, "HSE06": 4.64}, "optical_permittivity_11": {"r²SCAN+rVV10": 4.58, "r²SCAN": 4.56, "PBEsol": 5.01, "LDA": 4.89, "HSE06": 4.44}, "e33_C_per_m2": {"r²SCAN+rVV10": 1.63, "r²SCAN": 1.57, "PBEsol": 1.66, "LDA": 1.74, "HSE06": 1.61}, "e31_C_per_m2": {"r²SCAN+rVV10": -0.65, "r²SCAN": -0.62, "PBEsol": -0.67, "LDA": -0.7, "HSE06": -0.64}, "e15_C_per_m2": {"r²SCAN+rVV10": -0.35, "r²SCAN": -0.34, "PBEsol": -0.38, "LDA": -0.4, "HSE06": -0.35}, "d33_pm_per_V": {"r²SCAN+rVV10": 7.0, "r²SCAN": 6.7, "PBEsol": 7.9, "LDA": 7.9, "HSE06": 7.0}, "d31_pm_per_V": {"r²SCAN+rVV10": -2.9, "r²SCAN": -2.7, "PBEsol": -3.3, "LDA": -3.3, "HSE06": -2.8}, "d15_pm_per_V": {"r²SCAN+rVV10": -3.5, "r²SCAN": -3.3, "PBEsol": -4.1, "LDA": -4.1, "HSE06": -3.4}, "d33f_pm_per_V": {"r²SCAN+rVV10": 5.14, "r²SCAN": 4.96, "PBEsol": 5.66, "LDA": 5.64, "HSE06": 5.09}, "e31f_C_per_m2": {"r²SCAN+rVV10": -1.18, "r²SCAN": -1.12, "PBEsol": -1.24, "LDA": -1.31, "HSE06": -1.17}, "thickness_coupling_kt2_percent": {"r²SCAN+rVV10": 8.5, "r²SCAN": 7.9, "PBEsol": 8.9, "LDA": 9.5, "HSE06": 8.5}, "C33_GPa": {"r²SCAN+rVV10": 317, "r²SCAN": 316, "PBEsol": 294, "LDA": 309, "HSE06": 317}, "C11_GPa": {"r²SCAN+rVV10": 349, "r²SCAN": 347, "PBEsol": 323, "LDA": 339, "HSE06": 349}, "C12_GPa": {"r²SCAN+rVV10": 130, "r²SCAN": 127, "PBEsol": 125, "LDA": 132, "HSE06": 130}, "C13_GPa": {"r²SCAN+rVV10": 103, "r²SCAN": 101, "PBEsol": 101, "LDA": 107, "HSE06": 104}, "C44_GPa": {"r²SCAN+rVV10": 102, "r²SCAN": 103, "PBEsol": 93, "LDA": 97, "HSE06": 104}, "sound_speed_along_c_km_per_s": {"r²SCAN+rVV10": 9.46, "r²SCAN": 9.44, "PBEsol": 9.16, "LDA": 9.3, "HSE06": 9.44}, "gap_eV": {"r²SCAN+rVV10": 2.01, "r²SCAN": 2.01, "PBEsol": 1.53, "LDA": 1.66, "HSE06": 2.91}, "lattice_constants_A": {"r²SCAN+rVV10": [3.185, 5.085], "r²SCAN": [3.189, 5.094], "PBEsol": [3.193, 5.097], "LDA": [3.167, 5.055], "HSE06": [3.185, 5.081]}, "what_explains_them_in_r²SCAN+rVV10": {"c_over_a": 1.597, "mean_u": 0.3827, "least_and_most_buckling_of_a_column_A": [0.44, 0.69], "volume_per_cation_site_A3": 22.33, "density_g_per_cm3": 3.875, "by_element": {"Al": {"coordination": 3.9, "bond_A": 1.897, "bader_charge_e": 2.5, "born_charge_11_33_e": [2.55, 2.69], "shift_against_N_pm_per_MV_per_cm": 0.22, "shift_against_N_pm_per_percent_of_strain": 0.84}, "Sn": {"coordination": 4.0, "bond_A": 2.047, "bader_charge_e": 2.02, "born_charge_11_33_e": [3.18, 3.44], "shift_against_N_pm_per_MV_per_cm": 0.35, "shift_against_N_pm_per_percent_of_strain": 1.83}, "Mg": {"coordination": 3.9, "bond_A": 2.05, "bader_charge_e": 1.69, "born_charge_11_33_e": [1.81, 2.0], "shift_against_N_pm_per_MV_per_cm": 0.26, "shift_against_N_pm_per_percent_of_strain": 1.32}, "N": {"coordination": 3.8, "bond_A": 1.924, "bader_charge_e": -2.34, "born_charge_11_33_e": [-2.54, -2.7]}}, "largest_shear_stress_that_the_held_shape_leaves_GPa": 0.6, "effective_polar_frequency_11_33_per_cm": [617, 559], "ions'_part_of_the_permittivity_33": {"linear": 5.33, "between fields of ±1 MV/cm": 5.32}, "with_the_ions_clamped": {"e33_C_per_m2": -0.41, "C33_GPa": 429}, "ions'_part_of_e33_C_per_m2": {"linear": 2.04, "between strains of ±0.5%": 2.04}}, "second_code": {"method": "VASP 6.6.1, in r²SCAN+rVV10 at 600 eV on a shifted 2×2×2 k-mesh, from its own forces, stresses and Berry phases at our DFT code's structure, with the ions free only along our DFT code's patterns of shifts", "ions'_part_of_the_permittivity_33": {"our DFT code": 5.33, "VASP": 5.22}, "e33_C_per_m2": {"our DFT code": 1.63, "VASP": 1.65}, "C33_GPa": {"our DFT code": 317, "VASP": 319}}}}, "changes": {"from": "AlN, stress-free", "the wurtzite phase's static permittivity along c": {"r²SCAN+rVV10": 1.01, "r²SCAN": 1.01, "PBEsol": 1.14, "LDA": 1.09, "HSE06": 0.87, "methods_agree_on_the_sign": "yes"}, "the wurtzite phase's e33, in C/m²": {"r²SCAN+rVV10": 0.12, "r²SCAN": 0.11, "PBEsol": 0.07, "LDA": 0.1, "HSE06": 0.08, "methods_agree_on_the_sign": "yes"}, "the wurtzite phase's d33 with its plane clamped, in pm/V": {"r²SCAN+rVV10": 1.22, "r²SCAN": 1.15, "PBEsol": 1.18, "LDA": 1.21, "HSE06": 1.07, "methods_agree_on_the_sign": "yes"}, "the wurtzite phase's thickness coupling kt², in %": {"r²SCAN+rVV10": 1.7, "r²SCAN": 1.5, "PBEsol": 1.3, "LDA": 1.6, "HSE06": 1.4, "methods_agree_on_the_sign": "yes"}, "the wurtzite phase's C33, in GPa": {"r²SCAN+rVV10": -67, "r²SCAN": -68, "PBEsol": -60, "LDA": -62, "HSE06": -64, "methods_agree_on_the_sign": "yes"}}, "r²SCAN+rVV10_structure_of_the_wurtzite_phase": {"cell_A": [[9.554, 0.0, 0.0], [0.0, 11.032, 0.0], [0.0, 0.0, 10.17]], "fractional_positions": {"Al": "0.9960 0.0029 0.9966; 0.1616 0.2498 0.0002; 0.0020 0.1618 0.2498; 0.1640 0.4105 0.2480; 0.9976 0.9996 0.5008; 0.1608 0.2474 0.5018; 0.9994 0.1673 0.7476; 0.1594 0.4115 0.7533; 0.9987 0.4976 0.9945; 0.9995 0.6704 0.2573; 0.1635 0.9261 0.2572; 0.9969 0.5008 0.5088; 0.1569 0.7578 0.5096; 0.9947 0.6658 0.7448; 0.1653 0.9214 0.7430; 0.3293 0.1669 0.2569; 0.4999 0.4092 0.2520; 0.5039 0.2443 0.5042; 0.3310 0.4952 0.9971; 0.5049 0.7533 0.9880; 0.5020 0.9278 0.2553; 0.5069 0.7586 0.5121; 0.4996 0.9162 0.7501; 0.8363 0.2472 0.9919; 0.6680 0.1583 0.2561; 0.6694 0.9966 0.5014; 0.8341 0.2436 0.5068; 0.6689 0.1638 0.7421; 0.8340 0.4148 0.7503; 0.6685 0.5025 0.9905; 0.8334 0.7536 0.9918; 0.8360 0.9237 0.2522; 0.6714 0.4997 0.5136; 0.8366 0.7543 0.5073; 0.6718 0.6694 0.7499; 0.8364 0.9184 0.7497", "Sn": "0.1612 0.7549 0.9870; 0.5010 0.2476 0.9951; 0.3317 0.6691 0.2472; 0.3306 0.4933 0.5080; 0.8372 0.4107 0.2507; 0.6710 0.6737 0.2522", "Mg": "0.3350 0.0006 0.9969; 0.3340 0.9997 0.4962; 0.3310 0.1633 0.7400; 0.5042 0.4137 0.7496; 0.3347 0.6711 0.7491; 0.6697 0.9945 0.9954", "N": "0.9999 0.0016 0.1877; 0.1614 0.2499 0.1907; 0.9966 0.1654 0.4368; 0.1500 0.4147 0.4335; 0.9975 0.0043 0.6870; 0.1498 0.2561 0.6843; 0.9993 0.1679 0.9385; 0.1626 0.4171 0.9443; 0.0093 0.5081 0.1859; 0.1540 0.7585 0.1951; 0.9969 0.6635 0.4430; 0.1501 0.9114 0.4381; 0.9977 0.4998 0.6937; 0.1504 0.7544 0.6933; 0.9871 0.6576 0.9344; 0.1540 0.9266 0.9311; 0.3317 0.0019 0.2091; 0.5038 0.2462 0.2031; 0.3312 0.1857 0.4398; 0.5150 0.4163 0.4381; 0.3334 0.9847 0.6940; 0.5136 0.2437 0.6834; 0.3198 0.1755 0.9436; 0.5011 0.4284 0.9516; 0.3326 0.4877 0.1937; 0.5014 0.7636 0.1811; 0.3331 0.6775 0.4516; 0.5157 0.9094 0.4368; 0.3196 0.4931 0.7026; 0.5154 0.7514 0.6912; 0.3408 0.6598 0.9586; 0.5007 0.9066 0.9326; 0.6699 0.9993 0.2003; 0.8332 0.2374 0.1840; 0.6714 0.1649 0.4413; 0.8335 0.4143 0.4526; 0.6718 0.9981 0.6891; 0.8349 0.2505 0.6914; 0.6791 0.1703 0.9295; 0.8338 0.4154 0.9444; 0.6587 0.4966 0.1836; 0.8468 0.7568 0.1849; 0.6701 0.6646 0.4527; 0.8351 0.9144 0.4402; 0.6812 0.5070 0.6942; 0.8347 0.7521 0.6913; 0.6710 0.6665 0.9433; 0.8473 0.9105 0.9348"}}, "run_times": ["one phase's search with PET-MAD, and its r²SCAN+rVV10 relaxations in our DFT code, 2 runs (96 atoms): 338 to 399 s each on 8 vCPUs (Intel Xeon).", "r²SCAN+rVV10 relaxations and responses to fields and strains, for 1 phase, in our DFT code (96 atoms): 1,450 s on 16 vCPUs (AMD EPYC 9755).", "the phases relaxed again in r²SCAN, in our DFT code, with steps from PET-MAD (96 atoms): 36 s on 8 vCPUs (AMD EPYC).", "r²SCAN relaxations and responses to fields and strains, for 1 phase, in our DFT code (96 atoms): 999 s on 16 vCPUs (AMD EPYC 9755).", "the phases relaxed again in PBEsol, in our DFT code, with steps from PET-MAD (96 atoms): 117 s on 8 vCPUs (Intel Xeon).", "PBEsol relaxations and responses to fields and strains, for 1 phase, in our DFT code (96 atoms): 1,211 s on 16 vCPUs (Intel Xeon).", "the phases relaxed again in LDA, in our DFT code, with steps from PET-MAD (96 atoms): 32 s on 8 vCPUs (Intel Xeon).", "LDA relaxations and responses to fields and strains, for 1 phase, in our DFT code (96 atoms): 467 s on 16 vCPUs (Intel Xeon).", "HSE06 relaxations and responses to fields and strains, for 1 phase, in our DFT code (96 atoms): 137 s on one H100."]}